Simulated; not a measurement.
{"material": "amorphous SiO₂/largely crystalline HfO₂ with an oxide layer of 75% Ho and 25% Gd", "family": "dipole layers between amorphous silica and largely crystalline hafnia", "design": {"dopant": "Ho", "codopant": "Gd", "share": 25}, "added_cations_1e14_per_cm2": {"Gd": 1.81, "Ho": 5.44}, "method": "Learned potentials made this structure. NEP89 quenched the two films, and PET-MAD relaxed them, and then, with every mass set to 25 u, melted the middle of the stack at 5000 K, held it at 3200 K for 4.5 ps, cooled it to 1400 K in 9 ps and then to 100 K, and relaxed it. r²SCAN in VASP at 420 eV (PAW, Γ point, dipole correction) then relaxed it for up to 12 steps, towards 0.12 eV/Å. Atoms tagged 0 stayed where the potentials put them, and those tagged 2 moved as one body. A threshold shift is the vacuum step of a blank, which is the same stack with a layer of HfO₂, less this stack's. The learned potential is poor for open 4f shells, so it melted Y in place of Gd, and only the DFT relaxation tells the two apart. There Gd is trivalent, with its 4f electrons held in the core, so their levels are left out of the gap. The learned potential is poor for open 4f shells, so it melted Y in place of Ho, and only the DFT relaxation tells the two apart. There Ho is trivalent, with its 4f electrons held in the core, so their levels are left out of the gap. Our DFT code has no PAW file of Eu, Gd or Yb with 4f in the core, so VASP calculated these cells. The undoped ones are our DFT code's.", "check_against_measurements": "This method missed its check: for six elements, differences between mean shifts were 0.32 V off, where 0.25 was allowed and predicting no change gives 0.44. That supports a large change's direction, and not its size. The other quantities are unchecked. Measured with Gd alone, in other stacks: about −0.35 V from a cap of unknown dose, though +0.11 V without the gate's silicon overlayer (Caraveo-Frescas et al., Applied Physics Letters, 2012). No measured shift was compared for Ho.", "limits": "There is no silicon channel, gate metal or fixed charge, and the layer was put at the interface by hand. The potentials have no explicit long-range electrostatics. PET-MAD's energies favour large dipoles more than r²SCAN's do, so it probably exaggerates differences between layers. The slab's free faces can set its gap. The melt's height is fixed by an assumed volume for each oxide, which the added thickness mostly repeats.", "note": "This is one small glass. Its step scatters from glass to glass by 0.6 to 1.2 V, depending on the layer, so only the mean of many is a prediction. A state's shares are of its weight inside VASP's PAW spheres, and another division would give other shares.", "caution": "Some of these results are doubtful; see the notes after them.", "zero_of_the_shifts": "The blank only adds HfO₂ to HfO₂, which should shift nothing, yet its vacuum step lies 0.26 ± 0.05 V from that of the stack with no layer, for an unknown cause. So the zero of these shifts is unsure by about that much, and those from the blank were mostly more negative than the measured ones. This layer's mean shift is negative from the blank and positive from the stack with no layer, so the calculation doesn't show which way it moves a threshold.", "threshold_shift_of_all_cells_V": {"mean": -0.245, "standard_error": 0.076, "cells": 127, "mean_from_the_stack_with_no_layer": 0.015}, "r2SCAN": {"vacuum_step_hafnia_less_silica_eV": -2.014, "slab_gap_eV": 4.008, "highest_filled_state_shares": {"O": 0.92, "Si": 0.0, "Hf": 0.08, "Ho": 0.0, "Gd": 0.0}, "lowest_empty_state_shares": {"O": 0.14, "Si": 0.0, "Hf": 0.85, "Ho": 0.0, "Gd": 0.0}, "threshold_shift_V": 0.119, "largest_force_left_eV_per_angstrom": 0.611, "dopants": {"Gd": {"effective_coordination_number": 5.49, "oxygen_bond_angstrom": 2.26, "share_of_its_oxygens_on_Si": 0.62, "share_of_its_oxygens_on_Hf": 0.62}, "Ho": {"effective_coordination_number": 5.37, "oxygen_bond_angstrom": 2.248, "share_of_its_oxygens_on_Si": 0.63, "share_of_its_oxygens_on_Hf": 0.48}}, "Si_O_Si_bridges": 38, "oxygens_on_one_Si": 21, "O_O_bonds": 0}, "structure_from_the_learned_potentials": {"cell_angstrom": [10.5, 10.5, 29.0], "elements": "O O O O Si Si O Si Si Si Si O O Si O O O O Si O O O Si O O O Si Si O Si Si Si Si O O O O Si O O O Si O Si O O O O Si O O O O O O Si Si O Si O O O O O Si O O O O Si O O Hf O O O O O O O O O O O O O O Hf O Hf O Hf O O Hf O O O O O Hf Hf O Hf O O O O O Hf O Hf Hf Hf O Hf O Hf O Hf O O O O O O Hf Hf Hf O Hf O O O Hf Hf Hf O O O O Hf Hf O O Ho O O O Gd O Gd O O Ho Ho O Ho Ho O O O O Ho", "tags": "11100110101111110100100100100100010101110111101110000011010011101010010111211112112221122211221212112121222222211222121212121112221211212112111211111111111111111111", "positions_angstrom": [[1.88, 3.226, 10.629], [2.08, 5.856, 16.217], [3.755, 1.354, 11.242], [1.158, 9.436, 7.344], [10.282, 9.322, 8.151], [7.178, 7.553, 12.043], [4.094, 8.93, 13.154], [3.871, 9.848, 6.659], [2.928, 2.681, 11.746], [7.702, 5.45, 6.61], [3.421, 0.365, 9.608], [6.329, 3.817, 13.66], [2.557, 5.512, 13.519], [9.916, 4.388, 16.659], [4.174, 7.008, 11.159], [4.178, 3.742, 11.922], [6.388, 6.367, 6.411], [1.982, 7.889, 12.229], [8.786, 3.986, 9.003], [4.925, 8.612, 6.489], [10.291, 4.478, 9.352], [4.45, 1.598, 8.98], [5.206, 7.167, 7.172], [0.171, 6.664, 13.452], [5.641, 7.363, 8.737], [8.546, 9.056, 5.571], [3.454, 8.429, 11.731], [4.771, 2.083, 7.467], [7.656, 3.997, 5.876], [1.274, 4.559, 9.974], [1.164, 9.407, 5.733], [3.706, 4.853, 8.067], [9.131, 0.048, 5.974], [4.768, 5.05, 9.357], [3.899, 6.18, 7.131], [8.163, 3.487, 10.439], [9.299, 10.493, 7.603], [8.986, 2.342, 11.389], [8.735, 7.793, 11.986], [6.755, 6.731, 13.377], [9.624, 7.906, 7.69], [1.46, 6.336, 12.602], [6.271, 0.608, 18.264], [2.266, 0.197, 16.657], [3.59, 9.505, 10.601], [0.422, 7.996, 5.325], [1.846, 0.793, 9.583], [6.581, 6.441, 10.935], [5.265, 6.467, 9.987], [3.931, 3.467, 7.235], [6.352, 2.299, 7.335], [4.395, 0.877, 6.424], [0.125, 0.099, 5.267], [2.744, 9.601, 5.474], [3.538, 0.678, 17.61], [0.531, 0.421, 10.435], [9.46, 7.758, 6.054], [1.272, 5.658, 11.17], [7.792, 2.586, 6.681], [8.871, 6.288, 5.834], [7.823, 1.412, 11.963], [0.74, 0.133, 12.0], [9.86, 2.932, 12.62], [8.246, 1.367, 5.692], [5.566, 9.596, 13.43], [8.867, 2.793, 7.892], [9.929, 1.601, 10.285], [2.251, 5.004, 8.766], [7.91, 5.144, 8.216], [3.123, 5.472, 15.118], [3.472, 9.816, 8.247], [10.454, 9.522, 9.746], [6.042, 3.895, 15.628], [9.856, 0.432, 14.394], [1.474, 9.343, 23.73], [4.039, 4.129, 15.256], [5.793, 5.96, 19.587], [0.509, 5.723, 19.857], [9.104, 8.461, 14.835], [6.716, 5.844, 23.733], [0.681, 7.557, 18.093], [8.264, 2.621, 19.983], [1.788, 7.592, 21.913], [9.532, 9.348, 23.68], [9.528, 5.852, 23.688], [3.431, 7.48, 18.004], [7.044, 5.565, 16.006], [5.569, 0.595, 23.302], [4.319, 4.102, 21.72], [8.161, 5.848, 22.211], [8.457, 10.196, 17.087], [7.239, 9.307, 18.495], [4.318, 0.595, 21.715], [7.044, 4.097, 21.917], [1.118, 0.303, 19.863], [7.043, 0.596, 21.917], [5.515, 9.335, 19.798], [4.274, 5.855, 23.678], [8.567, 7.639, 17.981], [5.518, 2.458, 19.726], [5.573, 4.096, 23.305], [7.094, 2.425, 18.374], [7.043, 7.597, 21.92], [4.635, 4.285, 19.601], [1.792, 0.595, 21.913], [9.571, 0.596, 21.727], [9.53, 2.346, 23.682], [6.717, 9.347, 23.733], [1.789, 4.099, 21.907], [2.906, 9.344, 22.197], [4.276, 9.347, 23.67], [4.501, 0.616, 19.534], [0.458, 2.071, 14.09], [0.326, 0.594, 23.308], [9.57, 4.099, 21.728], [5.568, 7.596, 23.306], [8.417, 5.758, 19.864], [0.327, 4.095, 23.309], [1.055, 0.048, 17.788], [0.324, 7.593, 23.311], [2.93, 9.704, 20.05], [1.473, 5.841, 23.731], [8.238, 9.072, 20.113], [1.473, 2.348, 23.724], [8.693, 4.012, 17.772], [0.414, 2.267, 19.449], [9.847, 3.983, 19.638], [2.909, 5.846, 22.2], [8.159, 9.346, 22.209], [4.276, 2.347, 23.669], [1.958, 6.038, 18.311], [6.717, 2.346, 23.729], [9.696, 5.884, 16.214], [6.034, 4.125, 17.895], [8.161, 2.346, 22.208], [4.583, 7.585, 19.597], [2.908, 2.348, 22.195], [6.027, 7.747, 17.79], [2.953, 2.03, 19.978], [9.571, 7.593, 21.727], [3.223, 5.939, 20.089], [7.259, 5.994, 18.056], [9.84, 7.463, 19.661], [4.318, 7.595, 21.717], [5.729, 0.689, 13.53], [4.985, 5.45, 12.986], [2.163, 2.456, 13.14], [4.316, 6.577, 14.89], [7.032, 2.25, 16.184], [2.04, 2.62, 17.918], [1.8, 1.535, 15.846], [8.674, 6.41, 14.421], [6.414, 8.999, 12.145], [3.291, 4.298, 18.176], [5.838, 2.179, 12.008], [7.756, 0.359, 15.143], [0.623, 4.309, 17.779], [10.265, 8.978, 12.976], [4.376, 8.265, 16.147], [0.246, 9.189, 20.106], [10.144, 3.336, 15.475], [2.435, 9.34, 15.843], [6.055, 9.204, 14.944], [10.171, 8.839, 16.685]]}, "structure_after_r2SCAN": {"cell_angstrom": [10.5, 10.5, 29.0], "elements": "O O O O Si Si O Si Si Si Si O O Si O O O O Si O O O Si O O O Si Si O Si Si Si Si O O O O Si O O O Si O Si O O O O Si O O O O O O Si Si O Si O O O O O Si O O O O Si O O Hf O O O O O O O O O O O O O O Hf O Hf O Hf O O Hf O O O O O Hf Hf O Hf O O O O O Hf O Hf Hf Hf O Hf O Hf O Hf O O O O O O Hf Hf Hf O Hf O O O Hf Hf Hf O O O O Hf Hf O O Ho O O O Gd O Gd O O Ho Ho O Ho Ho O O O O Ho", "tags": "11100110101111110100100100100100010101110111101110000011010011101010010111211112112221122211221212112121222222211222121212121112221211212112111211111111111111111111", "positions_angstrom": [[1.915, 3.122, 10.472], [1.951, 4.918, 16.001], [3.72, 1.166, 11.206], [1.158, 9.436, 7.344], [10.282, 9.322, 8.151], [7.208, 7.349, 11.968], [4.089, 8.728, 13.147], [3.871, 9.848, 6.659], [2.93, 2.568, 11.606], [7.702, 5.45, 6.61], [3.444, 0.288, 9.631], [6.4, 3.447, 13.448], [2.573, 5.173, 13.327], [9.79, 3.557, 16.43], [4.303, 6.845, 11.169], [4.234, 3.54, 11.762], [6.388, 6.367, 6.411], [2.038, 7.661, 12.161], [8.786, 3.986, 9.003], [4.925, 8.612, 6.489], [10.309, 4.44, 9.234], [4.45, 1.598, 8.98], [5.206, 7.167, 7.172], [0.259, 6.452, 13.479], [5.641, 7.363, 8.737], [8.546, 9.056, 5.571], [3.506, 8.239, 11.687], [4.771, 2.083, 7.467], [7.656, 3.997, 5.876], [1.258, 4.469, 9.897], [1.164, 9.407, 5.733], [3.706, 4.853, 8.067], [9.131, 0.048, 5.974], [4.82, 4.991, 9.3], [3.899, 6.18, 7.131], [8.252, 3.501, 10.465], [9.299, 10.493, 7.603], [8.899, 2.179, 11.278], [8.769, 7.605, 12.104], [6.695, 6.454, 13.228], [9.624, 7.906, 7.69], [1.492, 6.118, 12.548], [6.13, -0.098, 17.966], [2.272, -0.532, 16.222], [3.618, 9.341, 10.577], [0.422, 7.996, 5.325], [1.848, 0.648, 9.635], [6.753, 6.329, 10.754], [5.361, 6.378, 9.943], [3.931, 3.467, 7.235], [6.352, 2.299, 7.335], [4.395, 0.877, 6.424], [0.125, 0.099, 5.267], [2.744, 9.601, 5.474], [3.686, -0.596, 17.07], [0.525, 0.319, 10.461], [9.46, 7.758, 6.054], [1.152, 5.497, 11.13], [7.792, 2.586, 6.681], [8.871, 6.288, 5.834], [7.679, 1.186, 11.472], [0.691, 0.044, 12.068], [9.646, 2.532, 12.686], [8.246, 1.367, 5.692], [5.59, 9.317, 13.414], [8.867, 2.793, 7.892], [10.006, 1.554, 10.267], [2.251, 5.004, 8.766], [7.91, 5.144, 8.216], [3.079, 4.954, 14.919], [3.472, 9.816, 8.247], [10.42, 9.453, 9.764], [6.054, 3.297, 15.382], [9.817, -0.058, 14.271], [1.343, 8.623, 23.392], [4.125, 3.689, 14.892], [5.63, 5.308, 19.289], [0.384, 5.067, 19.68], [9.127, 8.11, 14.898], [6.585, 5.124, 23.395], [0.454, 6.636, 17.68], [8.108, 1.921, 19.713], [1.657, 6.872, 21.575], [9.4, 8.628, 23.342], [9.397, 5.132, 23.35], [3.252, 6.778, 17.685], [6.888, 5.022, 15.788], [5.438, -0.125, 22.963], [4.187, 3.382, 21.382], [8.029, 5.128, 21.873], [8.467, 9.708, 17.11], [7.132, 8.633, 18.241], [4.187, -0.125, 21.377], [6.913, 3.377, 21.579], [0.97, -0.264, 19.528], [6.912, -0.124, 21.579], [5.4, 8.636, 19.539], [4.143, 5.135, 23.34], [8.396, 6.95, 17.676], [5.294, 1.727, 19.385], [5.441, 3.376, 22.967], [6.955, 1.714, 18.106], [6.911, 6.877, 21.581], [4.52, 3.597, 19.256], [1.66, -0.125, 21.575], [9.44, -0.124, 21.389], [9.399, 1.626, 23.344], [6.586, 8.627, 23.395], [1.658, 3.379, 21.569], [2.775, 8.624, 21.859], [4.144, 8.627, 23.332], [4.355, -0.155, 19.17], [0.5, 1.493, 13.76], [0.195, -0.126, 22.97], [9.439, 3.379, 21.39], [5.437, 6.876, 22.967], [8.281, 5.055, 19.55], [0.195, 3.375, 22.97], [1.135, -0.303, 17.425], [0.193, 6.873, 22.973], [2.781, 8.901, 19.756], [1.342, 5.121, 23.393], [8.095, 8.317, 19.848], [1.342, 1.628, 23.386], [8.547, 3.252, 17.508], [0.224, 1.595, 19.13], [9.687, 3.334, 19.355], [2.778, 5.126, 21.862], [8.027, 8.626, 21.871], [4.145, 1.627, 23.331], [1.837, 5.303, 18.054], [6.586, 1.626, 23.391], [9.558, 4.909, 15.722], [5.919, 3.454, 17.63], [8.03, 1.626, 21.869], [4.402, 6.926, 19.281], [2.776, 1.628, 21.857], [5.852, 7.123, 17.537], [2.712, 1.087, 19.464], [9.44, 6.873, 21.389], [3.107, 5.227, 19.778], [7.062, 5.378, 17.788], [9.695, 6.746, 19.321], [4.187, 6.875, 21.379], [5.806, 0.399, 13.53], [5.013, 5.127, 12.96], [2.095, 2.377, 12.964], [4.175, 6.167, 14.842], [7.022, 1.649, 15.978], [1.693, 1.991, 17.314], [2.077, 0.791, 15.326], [8.637, 6.134, 14.27], [6.418, 8.771, 12.096], [3.117, 3.5, 17.93], [5.792, 1.856, 11.968], [7.845, -0.251, 15.138], [0.405, 3.733, 17.65], [10.384, 8.66, 13.074], [4.281, 7.876, 16.029], [-0.018, 8.62, 19.158], [10.434, 2.316, 15.61], [1.97, 8.556, 15.526], [6.064, 8.784, 14.884], [10.276, 8.423, 16.721]]}, "notes_on_the_results": {"known_limit": "Where our DFT code holds a lanthanide's 4f shell in the core, it uses pslibrary's PAW files with an added f projector. That projector was set by agreement with VASP, so a repeat in VASP isn't wholly independent. "}, "run_times": ["melt and quench of 2 cells with the learned potential PET-MAD, 64 runs (164 atoms): 2,476 to 5,236 s each on 4 vCPUs (AMD EPYC, Intel Xeon).", "r²SCAN relaxation in VASP, 128 runs (164 atoms): 1,748 to 6,874 s each on 16 vCPUs (AMD EPYC, Intel Xeon).", "HSE06 single point in VASP, 4 runs (164 atoms): 1,313 to 2,103 s each on 16 vCPUs (AMD EPYC, Intel Xeon)."]}